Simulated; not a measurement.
{"property": "capture of carriers at a defect's level", "host": "Hf₀.₅Zr₀.₅O₂ in hafnia's polar orthorhombic form, with Hf and Zr in alternate (001) planes", "formula": "HfZrO4", "space_group": "Pc", "defect": "C on a site of O next to N on a site of O", "symbol": "C_O–N_O", "level": "(-2/-3)", "lies_on": "site 3 of O's 4 kinds (2 Hf and 2 Zr at a mean 2.19 Å in the crystal) and site 4 of O's 4 kinds (2 Hf and 2 Zr at a mean 2.19 Å in the crystal)", "series": ["Capture at the levels of C_O–N_O in Hf₀.₅Zr₀.₅O₂ in hafnia's polar orthorhombic form, with Hf and Zr in alternate (001) planes", "Capture at the (-2/-3) level of C_O in Hf₀.₅Zr₀.₅O₂ in hafnia's polar orthorhombic form, with Hf and Zr in alternate (001) planes, alone and with a neighbouring defect", "Capture at the (-2/-3) level of N_O in Hf₀.₅Zr₀.₅O₂ in hafnia's polar orthorhombic form, with Hf and Zr in alternate (001) planes, alone and with a neighbouring defect"], "method": "Every value is calculated by DFT, and not measured, in our plane-wave PAW DFT code. Each is under its method's name: the screened hybrid HSE06; DD-r²SCAN, which is r²SCAN with a share of 1/ε∞ = 0.205 of unscreened exact exchange; the middle-range hybrid HISS; or plain r²SCAN, whose gap is too narrow. The cell has 144 sites, on r²SCAN's lattice, with one mean-value k-point and smooth cutoffs centred on 510 eV (HSE06 and HISS) and 540 eV (DD-r²SCAN and r²SCAN). Each charge's start came from a search of many sites, shapes and spins in r²SCAN and HSE06, on an earlier build. HSE06 relaxed those starts. To find two states that a downhill path joins, one charge's structure is then given the other charge and relaxed. Each method relaxed both states at those spins, and followed each along the line through the minima, with closed shells kept unpolarised. Lower electronic states were searched for at both minima's structures, and not at the other points. The points take a looser SCF tolerance than the default, which moved a test's energy by under 0.2 meV. Where the carrier leaves its orbital on the defect, the difference of the two curves is extended as a straight line. Levels have Kumagai and Oba's correction (Phys. Rev. B 89, 195205), and count from that method's own band edges. The ions beyond the cell are added, as a second vibration that a point charge displaces, to the relaxation energies, Huang–Rhys factors, light, barriers and cross-sections. Cross-sections follow Alkauskas, Yan and Van de Walle (Phys. Rev. B 90, 075202), on each method's anharmonic curves. All take HSE06's electron–phonon coupling with the bands within 26 meV of the edge, uncorrected for the cell's charge, and a point charge's Sommerfeld factor at HSE06's harmonic mean mass. That analysis is by our own code. There is no spin–orbit coupling, dispersion term, vibrational entropy or narrowing of the gap by vibrations.", "lab_check": {"result": "This kind missed most of the marks that were set before it was compared with measurements. Only its levels passed. The figures are HSE06's, mostly for Si, Ge and GaN, and no gate oxide or silicon nitride was checked.", "levels": "Passed in HSE06 and DD-r²SCAN, and missed in the other two. 55 of 57 were found, and missed by 0.13 eV on average (10% of the gap), and by up to 0.67. DD-r²SCAN's missed by 0.13, HISS's by 0.18 and r²SCAN's by 0.28. Differences within a host missed by 0.14 eV, which is 90% of their mean size, though those over 0.2 eV had the right sign in 93% of pairs. The only three in oxides (Ga₂O₃ and ZnO) were all about 0.4 eV too shallow (34 to 71% of their depth). HSE06's gaps of GaN and AlN are 8% too narrow, and the other hybrids' 5 to 16% too wide. Oxides' gaps may be further off.", "relaxation_energies": "Missed. 20 were too large by 0.17 eV on average (53% of the measured mean), as an offset and not a factor, and the other hybrids' were larger still. In GaN about 0.07 eV of that comes from how the measured ones are defined. Changes within a host were good to 28%, and those over 0.1 eV had the right sign in 96% of pairs. Ten phonon energies were 37% too low, largely as they leave out the ions beyond the cell.", "light": "Missed. All 16 energies were too low, by 0.45 eV on average (17%; DD-r²SCAN's missed by 12% and HISS's by 11%) and by up to 1.3 in ZnO, though changes over 0.2 eV within a host all had the right sign. Ten widths in GaN were within 11% on average, but their order was unreliable.", "cross_sections": "Missed badly. 30 of 44 got a value. The 16 that release under three times their relaxation energy were off by a median factor of 10, and by up to 10⁵. The other 14 were off by a median factor of about 6,000, and by up to 10¹⁰ or more, nearly all too low, as were all 7 at attractive centres.", "barriers": "Missed. The cross-sections' own had a value for only 11, which missed by 0.02 eV on average, or as much as their size. Of the 16 classical barriers on the curves, 8 were under 0.1 eV, and the rest were 0.12 to 2.3 eV. So a high barrier or a small cross-section here doesn't show that the real capture is slow."}, "known_error": "A random sample, of 69 levels of 25 defects, was repeated in HSE06 in a cell about twice as large, at one k-point. In gaps over 2 eV the levels moved by 0.3% of the gap on average, the relaxation energies by 1.5% of their mean and the barriers by 5% of theirs. In narrower gaps those were 1.3%, 7% and 27%, the last mostly in a few cases. Cross-sections typically moved under twofold, but at worst by over 10⁵ (in Ge). By the later, fuller set of those repeats, about one in nine distances between the minima, and one in seven Huang–Rhys factors, moved by 10% or more. Searching 26 crossings in all coordinates changed their barriers by about 20% of their mean, and lowered 5 by over 0.1 eV. In a small cell, VASP's HSE06 repeated 172 sums of the two relaxation energies to 0.3% of their mean in the wider gaps, and to 0.5% in the narrower. In one more it ended in another electronic state, and was 55% higher. A barrier that rests on an extended curve is rough. Searching 61 defects again, with three times the random moves, found a lower state at 7 of their 183 stable charges (4%).", "definitions": "Q is the mass-weighted distance along the straight line from the higher charge's minimum (x = 0) to the lower's (x = 1). A charge's relaxation energy is its energy at the other's structure above its own minimum. Its phonon energy is from the cell's curvature along Q about that minimum, and its Huang–Rhys factor counts the phonons in its relaxation. A barrier on the curves is the least classical energy at which the two states meet, with the carrier at its band's edge. Tunnelling or a crossing off the line can make a real activation energy far lower, and a repulsive centre's field adds to it. Marcus's is (released − λ)²/4λ, for the mean relaxation energy λ, where the two are within twofold. A capture is inverted if it releases more than the final charge's relaxation energy. Light's energies are vertical ones, between the level and that band's edge. They're given where they lie in the gap and both charges keep the carrier on the defect, and don't show that it glows. A width is at half height, for a Gaussian. It takes one vibration along the line for all those in the cell, and so is narrower than they would give wherever soft and stiff ones both take part. A cross-section is for direct capture by many phonons alone, into one final structure, and is the coefficient over √(3kT/m), with the density-of-states mass. It leaves out capture through excited or hydrogen-like states, other vibrations, Auger capture and light, so a real one can be far larger. The carrier is taken to be in its band, though many oxides trap holes by themselves. A host's atom between the sites, with an empty site beside it, has sometimes just swung aside by about 1 Å, with its bonds whole. A small v is a vacancy.", "notes_with_values_in_HSE06_unless_they_name_another_method": ["In this host HSE06 traps a hole with no defect, about 0.35 eV from its band's edge. So a defect binds one only by as much as its level is deeper than that.", "Some of these results are doubtful; see the notes after them."], "band_gap_eV": {"HSE06": 5.62, "DD-r²SCAN": 6.33, "HISS": 6.49, "r²SCAN": 4.47}, "level_above_valence_band_eV": {"HSE06": 3.26, "DD-r²SCAN": 3.71, "HISS": 3.96, "r²SCAN": 2.56}, "distance_between_the_minima_u½Å": {"HSE06": 2.74, "DD-r²SCAN": 2.7, "HISS": 2.69, "r²SCAN": 2.69}, "longest_move_of_an_atom_Å": {"HSE06": 0.13, "DD-r²SCAN": 0.12, "HISS": 0.12, "r²SCAN": 0.12}, "part_of_each_relaxation_energy_from_ions_beyond_the_cell_eV": 0.29, "states": [{"charge": -2, "net_spin_μB": 1, "structure_in_HSE06": "One N lies on a 4-fold site of O, with 2 Zr at 2.11 to 2.18 Å, 2 Hf at 2.13 to 2.19 Å, 1 C at 2.50 Å and 4 O at 2.60 to 2.73 Å. One C lies on a 4-fold site of O, with 2 Zr at 2.12 to 2.19 Å, 2 Hf at 2.19 to 2.20 Å, 1 N at 2.50 Å and 3 O at 2.57 to 2.75 Å. Those two atoms are 2.50 Å apart.", "relaxation_energy_eV": {"HSE06": 1.01, "DD-r²SCAN": 1.03, "HISS": 1.08, "r²SCAN": 0.93}, "phonon_energy_meV": {"HSE06": 28, "DD-r²SCAN": 29, "HISS": 30, "r²SCAN": 27}, "Huang_Rhys_factor": {"HSE06": 29.0, "DD-r²SCAN": 29.0, "HISS": 30.0, "r²SCAN": 27.0}}, {"charge": -3, "net_spin_μB": 0, "structure_in_HSE06": "One N lies on a 4-fold site of O, with 2 Zr at 2.06 to 2.14 Å, 2 Hf at 2.12 to 2.19 Å, 2 O at 2.56 to 2.57 Å and 1 C at 2.66 Å. One C lies on a 4-fold site of O, with 2 Zr at 2.05 to 2.10 Å, 2 Hf at 2.11 to 2.15 Å, 2 O at 2.64 to 2.65 Å and 1 N at 2.66 Å. Those two atoms are 2.66 Å apart.", "relaxation_energy_eV": {"HSE06": 1.04, "DD-r²SCAN": 1.06, "HISS": 1.11, "r²SCAN": 0.97}, "phonon_energy_meV": {"HSE06": 30, "DD-r²SCAN": 31, "HISS": 32, "r²SCAN": 29}, "Huang_Rhys_factor": {"HSE06": 29.0, "DD-r²SCAN": 29.0, "HISS": 30.0, "r²SCAN": 27.0}}], "electron_capture": {"reaction": "C_O–N_O(-2) + e⁻ → C_O–N_O(-3)", "centre": "repulsive", "energy_released_eV": {"HSE06": 2.36, "DD-r²SCAN": 2.62, "HISS": 2.54, "r²SCAN": 1.91}, "Marcus's_barrier_eV": {"HSE06": 0.43, "DD-r²SCAN": 0.6, "HISS": 0.47, "r²SCAN": 0.24}, "emitted_light_eV": {"HSE06": 1.31, "DD-r²SCAN": 1.56, "HISS": 1.42, "r²SCAN": 0.94}, "its_width_at_0_K_eV": {"HSE06": 0.5, "DD-r²SCAN": 0.51, "HISS": 0.52, "r²SCAN": 0.48}, "absorbed_light_that_frees_the_carrier_eV": {"HSE06": 3.36, "DD-r²SCAN": 3.65, "HISS": 3.62, "r²SCAN": 2.84}, "direct_multiphonon_cross_section_at_300_K_cm²": {"HSE06": 6e-23, "DD-r²SCAN": 1.6e-24, "HISS": 2e-23, "r²SCAN": 4.3e-21}, "its_range_among_the_hybrids_in_decades": 1.6, "in_HSE06": {"coupling_eV_per_u½Å": 0.011, "coupling_taken_at": "C_O–N_O(-3)", "Sommerfeld_factor_at_300_K": 0.0004, "coefficient_at_300_K_cm³_per_s": 5.2e-16, "cross_section_cm²": {"150 K": "under 1e-24", "450 K": 1.2e-21}, "its_activation_energy_near_300_K_eV": 0.19}}, "hole_capture": {"reaction": "C_O–N_O(-3) + h⁺ → C_O–N_O(-2)", "centre": "attractive", "energy_released_eV": {"HSE06": 3.26, "DD-r²SCAN": 3.71, "HISS": 3.96, "r²SCAN": 2.56}, "barrier_rests_on_an_extended_curve_in": "HSE06, DD-r²SCAN, HISS and r²SCAN", "Marcus's_barrier_eV": {"HSE06": 1.22, "DD-r²SCAN": 1.69, "HISS": 1.86, "r²SCAN": 0.68}, "emitted_light_eV": {"HSE06": 2.26, "DD-r²SCAN": 2.68, "HISS": 2.87, "r²SCAN": 1.63}, "its_width_at_0_K_eV": {"HSE06": 0.49, "DD-r²SCAN": 0.5, "HISS": 0.51, "r²SCAN": 0.47}, "absorbed_light_that_frees_the_carrier_eV": {"HSE06": 4.31, "DD-r²SCAN": 4.77, "HISS": 5.07, "r²SCAN": 3.53}, "doubts_on_the_cross_section": "In HSE06 the capture releases over three times its relaxation energy, where one vibration gives far too little, and other routes usually take over. An attractive centre often captures much faster through its hydrogen-like states.", "direct_multiphonon_cross_section_at_300_K_cm²": {"HSE06": "under 1e-24", "DD-r²SCAN": "under 1e-24", "HISS": "under 1e-24", "r²SCAN": 1.2e-20}, "in_HSE06": {"coupling_eV_per_u½Å": 0.016, "coupling_taken_at": "C_O–N_O(-2)", "Sommerfeld_factor_at_300_K": 27.0}}, "agreement_between_methods": {"the_level_lies": {"in the gap's upper half": "HSE06, DD-r²SCAN, HISS and r²SCAN"}, "the_lower_barrier_on_the_curves_is": {"the electron's": "HSE06, DD-r²SCAN, HISS and r²SCAN"}, "the_electron's_capture_is": {"inverted": "HSE06, DD-r²SCAN, HISS and r²SCAN"}, "the_hole's_capture_is": {"inverted": "HSE06, DD-r²SCAN, HISS and r²SCAN"}, "range_of_λ_among_the_hybrids_as_percent_of_its_mean": 7}, "atoms_in_HSE06": {"orbital_that_takes_the_carrier": "By Löwdin's projections at x = 0.5 and one k-point, which can make like atoms differ, it has 43% on C1 (mostly p), 10% on N1 (mostly p), 9% on Hf2 (mostly d), 6% on Zr4 (mostly d) and 6% on Zr2 (mostly d), and 2% on the half of the atoms that is furthest from the defect.", "columns": "atom | place at x = 0, in Å from the defect's middle | move to x = 1, in Å | moments at x = 0 and 1, in μB | Bader charges likewise", "nearest_atoms": ["N1 | 0.06 0.03 1.25 | 0.02 0.02 0.12 | 0.12 0.00 | -1.68 -1.72", "C1 | -0.06 -0.03 -1.25 | 0.01 0.05 -0.04 | 0.46 0.00 | -1.58 -1.88", "Zr1 | 1.11 1.36 2.51 | 0.00 0.02 0.05 | 0.03 0.00 | 2.66 2.64", "Zr2 | -1.50 -0.94 -2.51 | 0.06 0.05 0.02 | 0.05 0.00 | 2.59 2.54", "Hf1 | 1.50 -0.93 0.01 | -0.09 0.06 0.00 | 0.04 0.00 | 2.63 2.60", "Zr3 | -1.45 -0.91 2.50 | 0.01 0.01 0.03 | 0.01 0.00 | 2.68 2.67", "Hf2 | -1.14 1.39 0.02 | 0.07 -0.07 0.00 | 0.09 0.00 | 2.63 2.57", "Zr4 | 1.12 1.37 -2.44 | -0.04 -0.06 -0.03 | 0.07 0.00 | 2.62 2.57", "O1 | 0.10 0.05 -3.81 | 0.00 0.01 -0.11 | 0.05 0.00 | -1.38 -1.39", "O2 | -0.63 2.46 1.83 | 0.03 0.02 0.02 | 0.00 0.00 | -1.36 -1.36", "O3 | -0.11 0.04 3.85 | -0.01 0.01 0.07 | 0.01 0.00 | -1.39 -1.38", "O4 | 0.55 2.52 -0.74 | -0.01 0.02 -0.02 | 0.00 0.00 | -1.38 -1.38", "O5 | -2.60 0.44 1.27 | 0.01 -0.01 0.01 | 0.00 0.00 | -1.39 -1.39", "O6 | 2.77 0.39 1.28 | -0.01 0.01 0.00 | 0.00 0.00 | -1.39 -1.39", "O7 | 3.25 -1.99 -0.74 | -0.04 0.01 -0.01 | 0.00 0.00 | -1.39 -1.39", "O9 | -3.30 -1.98 -3.27 | 0.00 -0.01 -0.03 | 0.01 0.00 | -1.37 -1.37"]}, "curves_in_HSE06": {"columns": "x | Q in u½Å | the cell's energy in eV above its own minimum, of C_O–N_O(-2) | of C_O–N_O(-3). Brackets mark a point that the curve leaves out, as one charge's electrons are changing their state there or before it, and a dash one that wasn't obtained.", "points": ["-1.98 | -5.44 | 2.567 | (5.336)", "-1.43 | -3.93 | 1.389 | 3.961", "-0.93 | -2.55 | 0.594 | 2.633", "-0.44 | -1.22 | 0.137 | 1.532", "0.00 | 0.00 | 0.000 | 0.757", "0.25 | 0.69 | 0.044 | 0.432", "0.50 | 1.37 | 0.178 | 0.194", "0.75 | 2.06 | 0.403 | 0.049", "1.00 | 2.74 | 0.719 | 0.000", "1.42 | 3.90 | 1.458 | 0.145", "1.85 | 5.09 | (2.422) | 0.607", "2.29 | 6.28 | – | 1.407", "2.74 | 7.51 | – | 2.607"]}, "host_crystal": {"primitive_cell_Å": ["0.0000 5.0511 0.0000", "-0.0077 0.0000 5.0781", "5.2654 0.0000 -0.0080"], "supercell_matrix": [[-2, 1, -1], [1, -2, -1], [-1, -2, 1]], "nearest_image_Å": 12.5, "means_over_directions_in_r²SCAN": {"optical_permittivity": 4.88, "static_permittivity": 23.6, "mean_longitudinal_optical_phonon_meV": 83}, "masses_of_one_band_and_valley_in_HSE06": {"electron": {"density_of_states": 1.8, "harmonic_mean": 1.8}, "hole": {"density_of_states": 2.5, "harmonic_mean": 1.7}}}, "notes_on_the_results": {"notes_with_values_in_HSE06_unless_they_name_another_method": ["This C_O–N_O(-2) lies 0.03 eV above the lowest that was found at that charge. The level between the two charges' lowest states is at 3.30 eV from the valence band's edge.", "C_O–N_O(-2) is never the lowest charge (a negative U), by at least 0.50 eV: -1 and -3 are equal at 3.80 eV from the valence band's edge, though their lowest states and its own aren't all on one kind of site.", "In the search for starts this pair at -3 lay above its separated parts at every Fermi level, so there it isn't bound, and would last only while they can't move."]}, "run_times": ["HSE06 relaxation and search for lower electronic states in our DFT code, 3 runs (144 atoms): 32 to 38 s each on one H100.", "HSE06 in our DFT code: both charges' relaxations, the points of both curves, and the searches for lower electronic states (144 atoms): 278 s on one H100.", "HSE06 relaxation of the perfect supercell, and band edges in the primitive cell, in our DFT code (144 atoms): 24 s on one H200.", "HSE06 electron–phonon couplings with the band edges in our DFT code (144 atoms): 143 s on one H100.", "DD-r²SCAN in our DFT code: both charges' relaxations, the points of both curves, and the searches for lower electronic states (144 atoms): 266 s on one H100.", "DD-r²SCAN relaxation of the perfect supercell, and band edges in the primitive cell, in our DFT code (144 atoms): 24 s on one H200.", "HISS in our DFT code: both charges' relaxations, the points of both curves, and the searches for lower electronic states (144 atoms): 297 s on one H100.", "HISS relaxation of the perfect supercell, and band edges in the primitive cell, in our DFT code (144 atoms): 34 s on one H200.", "r²SCAN in our DFT code: both charges' relaxations, the points of both curves, and the searches for lower electronic states (144 atoms): 906 s on 32 vCPUs (Intel Xeon 6975P-C).", "r²SCAN relaxation of the perfect supercell, and band edges in the primitive cell, in our DFT code (144 atoms): 17 s on 32 vCPUs (AMD EPYC)."]}